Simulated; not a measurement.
{"formula": "Sc3Ag2Al", "space_group": "P4/mmm", "property": "plasma frequency and Fermi velocity", "method": {"name": "r²SCAN", "program": "The DFT code and BoltzTraP2 26.3.1", "known_error": "In our tests on 28 metals, its plasma frequencies missed the measured ones by 13% in the median and were mostly too high, most of all in the magnets Fe and FeSn, at 1.7 and 2.6 times the measured."}, "notes": ["BoltzTraP2 interpolated the bands from 180 irreducible k-points. The sums over the Fermi surface are at 300 K, without spin–orbit coupling. The plasma frequency is Drude's, unscreened. All electrons are taken to have one mean free path λ, which isn't calculated. Correlations that make electrons heavier are left out."], "values": {"plasma_frequency_eV": 3.66, "rms_fermi_velocity_1e5_m_per_s": 4.42, "resistivity_times_mean_free_path_1e-16_ohm_m2": 16.8, "lowest_plasma_frequency_eV": 2.83, "highest_plasma_frequency_eV": 4.01, "resistivity_times_mean_free_path_along_best_axis_1e-16_ohm_m2": 14.3, "resistivity_times_mean_free_path_along_worst_axis_1e-16_ohm_m2": 25.5}, "structure": {"cell": {"a": 3.387, "c": 10.327}, "sites": [["Sc", "1a", 0, 0, 0], ["Sc", "2g", 0, 0, 0.3341], ["Ag", "2h", 0.5, 0.5, 0.1733], ["Al", "1d", 0.5, 0.5, 0.5]], "relaxed_in": "r²SCAN", "starting_structure": "a calculated one from the Open Quantum Materials Database"}, "ground_state": {"method": "r²SCAN", "program": "dft", "energy_above_hull_meV_per_atom": 0, "magnetic_order": "none"}, "notes_on_the_results": {"notes": ["The plasma frequency is 4.01 eV in the ab plane and 2.83 along c, with a root mean square of 3.66. On their own k-mesh, these sums have 0.52 states per eV and atom at the Fermi level.", "The resistivity times λ is 14.3 × 10⁻¹⁶ Ω m² in the ab plane and 25.5 along c, with a harmonic mean of 16.8."]}, "run_times": {"this_property": ["r²SCAN single point with band energies, 2 runs (6 atoms, 384 k-points): 10 s (bands at 72 k-points) and 13 s (bands at 180 k-points) on 4 vCPUs (AMD EPYC).", "r²SCAN single point with band energies (6 atoms, 384 k-points, bands at 320 k-points): 7 s on 16 vCPUs (AMD EPYC).", "BoltzTraP2, band interpolation and Boltzmann transport, 2 runs (6 atoms, 6 bands): 6 s (180 irreducible k-points) and 9 s (72 irreducible k-points) on 4 vCPUs (AMD EPYC).", "Together these used 4.4 vCPU-minutes."]}}